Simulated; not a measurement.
{"formula": "YGaS3", "space_group": "Ama2", "property": "Bader charges", "method": {"name": "r²SCAN+rVV10, with Bader's analysis of the density", "program": "our DFT code", "known_error": "In our tests on over 100 crystals, our DFT code's and VASP's mean charges of an element differed by 0.01 e in the median, and by about 0.3 e at most, in perchlorates, where our DFT code's match a calculation with all the electrons."}, "notes": ["Sites are numbered by element in the order of the structure's list, and are given only where an element's atoms differ by 0.05 e or more.", "A Bader charge is not an oxidation state: in a salt it's usually smaller, and in an alloy it also counts how the atoms share the space.", "Our own script averages the atoms' charges, and gives any maximum of the density on a bond between two like atoms of a non-metal or metalloid to those atoms.", "The remaining notes are on the crystal's structure and ground state.", "The gap in r²SCAN+rVV10 is typically 20 to 30% too narrow, by our tests."], "structure": {"cell": {"a": 3.861, "b": 20.722, "c": 6.328}, "sites": [["Y", "4b", 0.25, 0.1698, 0], ["Ga", "4b", 0.25, 0.3834, 0.0646], ["S", "4b", 0.25, 0.0713, 0.7063], ["S", "4b", 0.25, 0.2822, 0.2301], ["S", "4b", 0.25, 0.39, 0.7133]], "relaxed_in": "r²SCAN+rVV10", "starting_structure": "a calculated one from the Alexandria database"}, "values": {"mean_charges_e": {"Y": 2.05, "Ga": 1.32, "S": -1.12}, "charges_of_unlike_sites_e": {"S1": -0.97, "S2": -1.26, "S3": -1.14}, "mean_basin_volumes_Å3": {"Y": 14.3, "Ga": 12.9, "S": 31.9}}, "ground_state": {"method": "r²SCAN+rVV10", "program": "our DFT code", "energy_above_hull_meV_per_atom": 63, "magnetic_order": "none"}, "notes_on_the_results": {"notes": ["The basins leave out 3% of the cell, where the density is under 0.001 electrons per bohr³."]}, "run_times": {"this_property": ["Our DFT code, r²SCAN+rVV10 single point with Bader charges (10 atoms, 144 k-points): 40 s on 4 vCPUs (AMD EPYC)."]}}